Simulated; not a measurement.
{"material": "amorphous Sc₀.₈Ti₀.₂O₁.₆ on monolayer MoTe₂", "family": "amorphous insulators on monolayer channels", "design": {"channel": "MoTe2", "host": "Sc", "guest": "Ti", "share": 0.2, "nitrogen": 0}, "what": "one cell of amorphous Sc₀.₈Ti₀.₂O₁.₆", "formula": "Sc32Ti8O64", "method": "Quenched from the melt with the learned potential PET-MAD, which also gave the vibrations, and relaxed with its cell in r²SCAN (our DFT code). The gap with vibrations is from one snapshot, so its difference from the gap at rest is noisy. A gap is at Γ. It passes over one filled level for every 20 anions, and up to as many empty ones that are spread over fewer than ten atoms. The optical permittivity is from r²SCAN in VASP.", "check_against_measurements": {"summary": "This method failed its check, against 20 barriers for holes by photoemission on MoS₂ and WS₂ of one or more layers. A change of insulator was 1.31 eV off (root mean square), where 0.5 was allowed and predicting no change gives 1.28. The values were 1.0 eV off, and the worst, one each of TiO₂ and ZnO, 2.5 eV. Three changes of channel on silica were 0.95 eV off, against 0.57. Six conduction edges by internal photoemission were from 0.4 eV too low to 1.4 eV too high. These figures are from before hydrogen was tethered to the anions in the melt. The channel's gap, which the barrier for electrons subtracts, is unchecked, as are the density, the permittivity and the bonds.", "properties": {}}, "caveats": ["By our own rule, a cell is partly crystallised if its cations' strongest Bragg peak is over half a perfect crystal's. Glassy ones have 0.15 to 0.4 of it, and some lie between.", "The hybrid's gaps of these glasses can miss those of real films by about 2 eV either way. Silica's is 9.9 eV against a measured 8.9 (Afanas'ev and Stesmans, 2000)."], "quench_ps": 13.8, "partly_crystallised": false, "density_g_cm3": 3.474, "optical_permittivity_zz": 4.104, "gap_ev": {"r2scan": 4.019, "hse06": 5.283, "dielectric_dependent_pbe0": 5.993, "dielectric_dependent_pbe0_with_vibrations": 5.861}, "cations": {"Sc": {"anions_around": 5.812, "median_bond_angstrom": 2.11}, "Ti": {"anions_around": 4.875, "median_bond_angstrom": 1.859}}, "largest_force_left_ev_angstrom": 0.035, "structure_from_learned_potential": {"lattice_angstrom": [[11.062, 0.0, 0.0], [0.0, 11.062, 0.0], [0.0, 0.0, 11.062]], "sites_fractional": [["O", 0.162, 0.5912, 0.8825], ["O", 0.0751, 0.6266, 0.6271], ["O", 0.6072, 0.618, 0.632], ["O", 0.6347, 0.8556, 0.6281], ["O", 0.9877, 0.5136, 0.2561], ["O", 0.4071, 0.9582, 0.2387], ["Ti", 0.7717, 0.181, 0.6068], ["Ti", 0.0999, 0.4571, 0.5593], ["Sc", 0.7163, 0.724, 0.739], ["O", 0.3834, 0.1632, 0.4552], ["Sc", 0.4895, 0.9211, 0.0459], ["O", 0.6487, 0.6348, 0.8985], ["O", 0.086, 0.9157, 0.1679], ["Sc", 0.0063, 0.6351, 0.8026], ["Sc", 0.9965, 0.9319, 0.6961], ["O", 0.76, 0.5698, 0.4418], ["Sc", 0.8709, 0.3951, 0.3494], ["Ti", 0.9141, 0.2861, 0.0777], ["O", 0.8772, 0.0574, 0.5851], ["O", 0.4033, 0.9086, 0.5071], ["Sc", 0.6503, 0.5798, 0.2903], ["Sc", 0.002, 0.8434, 0.0113], ["Sc", 0.2474, 0.9873, 0.1364], ["O", 0.8357, 0.8911, 0.0826], ["O", 0.9068, 0.4432, 0.0261], ["O", 0.9472, 0.4575, 0.513], ["Sc", 0.0427, 0.9051, 0.3409], ["O", 0.3942, 0.301, 0.1892], ["O", 0.0838, 0.6766, 0.1116], ["O", 0.111, 0.4037, 0.7223], ["Sc", 0.5159, 0.7491, 0.5296], ["O", 0.5201, 0.6976, 0.3595], ["O", 0.2369, 0.7786, 0.3599], ["O", 0.0144, 0.7333, 0.398], ["Ti", 0.4111, 0.4695, 0.1898], ["O", 0.5736, 0.337, 0.9938], ["Sc", 0.5428, 0.2016, 0.1155], ["O", 0.0318, 0.8115, 0.8228], ["O", 0.2014, 0.01, 0.9521], ["Sc", 0.2515, 0.4367, 0.8475], ["O", 0.5907, 0.1609, 0.2891], ["O", 0.7922, 0.3091, 0.71], ["O", 0.9217, 0.2626, 0.2344], ["Sc", 0.7207, 0.9419, 0.2211], ["Sc", 0.4988, 0.0322, 0.3832], ["Sc", 0.4621, 0.2275, 0.6198], ["Sc", 0.9093, 0.6507, 0.5233], ["O", 0.3722, 0.6545, 0.5968], ["O", 0.3441, 0.3585, 0.6827], ["O", 0.5148, 0.171, 0.7875], ["Sc", 0.4631, 0.5055, 0.6663], ["O", 0.4972, 0.4624, 0.3274], ["Sc", 0.1294, 0.6276, 0.2947], ["Sc", 0.5995, 0.9891, 0.7477], ["O", 0.1648, 0.0387, 0.4233], ["O", 0.2406, 0.2388, 0.8728], ["O", 0.0614, 0.2351, 0.0158], ["O", 0.4664, 0.9405, 0.8644], ["O", 0.5578, 0.3725, 0.5579], ["O", 0.6107, 0.4305, 0.7826], ["O", 0.2021, 0.153, 0.2011], ["O", 0.7936, 0.2091, 0.9952], ["Sc", 0.6741, 0.2668, 0.8512], ["Sc", 0.2472, 0.6406, 0.0338], ["O", 0.7125, 0.4051, 0.2665], ["O", 0.9033, 0.684, 0.9673], ["O", 0.6204, 0.1058, 0.5691], ["Ti", 0.5528, 0.5018, 0.9281], ["O", 0.8666, 0.9426, 0.3438], ["Sc", 0.7309, 0.4612, 0.6175], ["Ti", 0.9287, 0.5805, 0.111], ["O", 0.3325, 0.8068, 0.0762], ["Ti", 0.0858, 0.113, 0.9017], ["O", 0.6031, 0.814, 0.1353], ["O", 0.3964, 0.1107, 0.0399], ["O", 0.7371, 0.0977, 0.7881], ["O", 0.7834, 0.6362, 0.1679], ["Sc", 0.7284, 0.7432, 0.0214], ["O", 0.6348, 0.9161, 0.3805], ["O", 0.4103, 0.537, 0.8502], ["Sc", 0.2137, 0.7085, 0.5339], ["O", 0.2771, 0.4411, 0.0363], ["Sc", 0.6053, 0.3179, 0.3811], ["O", 0.6348, 0.0415, 0.0752], ["O", 0.7112, 0.869, 0.8658], ["O", 0.1906, 0.5404, 0.4461], ["O", 0.9593, 0.0099, 0.9197], ["O", 0.7705, 0.2896, 0.476], ["Sc", 0.1855, 0.2419, 0.6792], ["Sc", 0.3634, 0.0882, 0.8582], ["Sc", 0.781, 0.0224, 0.9533], ["Sc", 0.7709, 0.93, 0.5021], ["O", 0.3121, 0.0961, 0.6709], ["Sc", 0.3882, 0.7684, 0.2595], ["O", 0.1484, 0.2964, 0.506], ["O", 0.0738, 0.1074, 0.7354], ["O", 0.8415, 0.5928, 0.7024], ["O", 0.5215, 0.5499, 0.0991], ["Ti", 0.2683, 0.9894, 0.5473], ["Sc", 0.2598, 0.2593, 0.0664], ["O", 0.8727, 0.8155, 0.6071], ["Sc", 0.2283, 0.2013, 0.3699], ["O", 0.3006, 0.5977, 0.2128], ["O", 0.1599, 0.8817, 0.6072]]}, "structure_after_r2scan": {"lattice_angstrom": [[11.107, -0.194, -0.208], [-0.194, 11.148, -0.008], [-0.208, -0.008, 10.99]], "sites_fractional": [["O", 0.1599, 0.5814, 0.8848], ["O", 0.0749, 0.6184, 0.6338], ["O", 0.6055, 0.6183, 0.6307], ["O", 0.6432, 0.8558, 0.6244], ["O", 0.9816, 0.5124, 0.2537], ["O", 0.4112, 0.9564, 0.2431], ["Ti", 0.7579, 0.1843, 0.5984], ["Ti", 0.0946, 0.4511, 0.5601], ["Sc", 0.7201, 0.724, 0.7376], ["O", 0.3727, 0.1593, 0.4559], ["Sc", 0.4928, 0.9233, 0.0481], ["O", 0.6525, 0.6328, 0.8939], ["O", 0.0932, 0.9129, 0.1692], ["Sc", 0.005, 0.63, 0.8077], ["Sc", 0.0108, 0.9221, 0.7087], ["O", 0.7575, 0.5731, 0.4412], ["Sc", 0.8575, 0.3951, 0.3448], ["Ti", 0.9198, 0.2901, 0.0724], ["O", 0.8632, 0.0688, 0.5744], ["O", 0.4115, 0.9127, 0.5175], ["Sc", 0.648, 0.5893, 0.2871], ["Sc", 0.0026, 0.8438, 0.0132], ["Sc", 0.2541, 0.9883, 0.1392], ["O", 0.8403, 0.8938, 0.0802], ["O", 0.9061, 0.445, 0.0177], ["O", 0.9422, 0.4558, 0.5089], ["Sc", 0.0516, 0.8901, 0.3421], ["O", 0.4152, 0.3098, 0.1793], ["O", 0.0809, 0.675, 0.113], ["O", 0.1091, 0.3943, 0.7223], ["Sc", 0.5132, 0.7486, 0.5338], ["O", 0.5274, 0.7126, 0.3605], ["O", 0.2392, 0.7764, 0.3648], ["O", 0.0253, 0.7209, 0.4066], ["Ti", 0.4106, 0.4767, 0.182], ["O", 0.5892, 0.3407, 0.9923], ["Sc", 0.5564, 0.2055, 0.1163], ["O", 0.0501, 0.8037, 0.8324], ["O", 0.2004, 0.0152, 0.9563], ["Sc", 0.2515, 0.4337, 0.8494], ["O", 0.581, 0.1719, 0.2935], ["O", 0.7845, 0.3106, 0.7056], ["O", 0.9129, 0.2672, 0.2308], ["Sc", 0.7287, 0.9384, 0.22], ["Sc", 0.5048, 0.0396, 0.3898], ["Sc", 0.4556, 0.229, 0.6206], ["Sc", 0.9115, 0.6463, 0.5267], ["O", 0.3706, 0.6546, 0.6], ["O", 0.3392, 0.3564, 0.6818], ["O", 0.5121, 0.1736, 0.7903], ["Sc", 0.4582, 0.5045, 0.6648], ["O", 0.4906, 0.4821, 0.3284], ["Sc", 0.1312, 0.6194, 0.2971], ["Sc", 0.5937, 0.9861, 0.7423], ["O", 0.1613, 0.0283, 0.424], ["O", 0.2434, 0.2381, 0.8753], ["O", 0.0636, 0.2341, 0.017], ["O", 0.4648, 0.9432, 0.8651], ["O", 0.5456, 0.3771, 0.554], ["O", 0.6082, 0.4294, 0.7784], ["O", 0.2134, 0.1546, 0.2022], ["O", 0.8008, 0.2077, 0.9884], ["Sc", 0.6751, 0.2666, 0.8476], ["Sc", 0.242, 0.6452, 0.0355], ["O", 0.6982, 0.4123, 0.2612], ["O", 0.8992, 0.6875, 0.9631], ["O", 0.6012, 0.1135, 0.5706], ["Ti", 0.5592, 0.4981, 0.9255], ["O", 0.8762, 0.9185, 0.3454], ["Sc", 0.7223, 0.4611, 0.6152], ["Ti", 0.9248, 0.581, 0.108], ["O", 0.3315, 0.8099, 0.0758], ["Ti", 0.0851, 0.113, 0.9032], ["O", 0.6081, 0.8146, 0.1343], ["O", 0.404, 0.1099, 0.0435], ["O", 0.7301, 0.097, 0.785], ["O", 0.7839, 0.638, 0.1646], ["Sc", 0.7282, 0.7455, 0.0192], ["O", 0.6462, 0.9393, 0.3784], ["O", 0.4132, 0.5292, 0.8496], ["Sc", 0.2091, 0.7051, 0.5402], ["O", 0.2768, 0.4402, 0.0407], ["Sc", 0.5852, 0.3321, 0.3751], ["O", 0.6431, 0.044, 0.0805], ["O", 0.7058, 0.8689, 0.8655], ["O", 0.1884, 0.5351, 0.4511], ["O", 0.9592, 0.0005, 0.9073], ["O", 0.7523, 0.2986, 0.4721], ["Sc", 0.1826, 0.2389, 0.6778], ["Sc", 0.365, 0.0889, 0.8602], ["Sc", 0.7833, 0.0217, 0.9496], ["Sc", 0.7826, 0.9238, 0.5011], ["O", 0.3086, 0.0963, 0.6726], ["Sc", 0.3866, 0.771, 0.2633], ["O", 0.1381, 0.2917, 0.5054], ["O", 0.0748, 0.1024, 0.7357], ["O", 0.84, 0.5916, 0.7016], ["O", 0.5234, 0.5541, 0.0967], ["Ti", 0.2742, 0.9862, 0.5484], ["Sc", 0.2713, 0.2577, 0.0674], ["O", 0.8841, 0.8142, 0.6148], ["Sc", 0.2143, 0.1926, 0.3757], ["O", 0.2992, 0.602, 0.2115], ["O", 0.1668, 0.8776, 0.612]]}, "run_times": ["r²SCAN and HSE06 on the channel in our DFT code, 2 runs (3 to 12 atoms): 17 to 235 s each on 16 vCPUs (AMD EPYC, Intel Xeon).", "melt, quench and vibrations of the glass with PET-MAD, 6 runs (104 atoms): 1,713 to 5,032 s each on 4 vCPUs (AMD EPYC).", "r²SCAN relaxation of the glass in our DFT code, 6 runs (104 atoms): 136 to 363 s each on 16 vCPUs (AMD EPYC).", "levels of the glass in our DFT code, once with HSE06 and twice with dielectric-dependent PBE0, 6 runs (104 atoms): 237 to 515 s each on 16 vCPUs (AMD EPYC, Intel Xeon).", "melt and quench of the film with PET-MAD, 16 runs (155 atoms): 1,728 to 3,609 s each on 4 vCPUs (AMD EPYC).", "relaxation of the sheet on the film with PET-MAD and D3, 16 runs (191 atoms): 370 to 751 s each on 4 vCPUs (AMD EPYC, Intel Xeon).", "r²SCAN+rVV10 relaxation of the stack in our DFT code, 16 runs (191 atoms): 115 to 387 s each on 16 vCPUs (AMD EPYC, Intel Xeon)."]}